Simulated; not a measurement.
{"formula": "Cs2SnI6", "space_group": "Fm-3m", "property": "Seebeck coefficient against doping and temperature", "of": {"carriers": "electrons"}, "method": {"name": "Boltzmann equation at a constant relaxation time, on HSE06's bands with spin–orbit coupling, as our own script fitted them to its levels and r²SCAN's", "program": "The DFT code and BoltzTraP2 26.3.1", "known_error": "In our tests on 16 doped crystals with gaps under 1 eV in r²SCAN, it missed 66 measured coefficients by 20 μV/K in the median, and nine in ten by under 70."}, "notes": ["BoltzTraP2 interpolated the bands from 34 k-points that symmetry leaves distinct, and misses further points near the edges by about 2 meV.", "Each mass is that of one parabolic band with as many electrons and the same conductivity or Seebeck coefficient. Those are of the electrons alone, and count the undoped crystal's own among them.", "While one sign of carrier conducts, the coefficient depends on how the relaxation time changes with energy, and not on its length. The second set of values has scattering in proportion to the density of states, which in doped crystals missed measurements by more, nearly always falling short, and sometimes had the wrong sign.", "The highest power factor is sought among the dopings of 10¹⁷ to 10²¹ per cm³ that give the coefficient the carriers' own sign, and leave the Fermi level within 0.5 eV of the gap.", "Doping only moves the Fermi level in the static crystal's bands, which is crude at 10²¹ per cm³. Phonon drag and polarons are left out, and whether the crystal can be so doped or so heated isn't calculated."], "caution": "Some of these results are doubtful; see the notes after them.", "values": {"net_doping_per_cm3": [1e+18, 1e+19, 1e+20, 1e+21], "seebeck_coefficient_microvolt_per_K": {"300 K": [-324, -145, -42, null], "600 K": [-415, -227, -82, null], "900 K": [-307, -276, -117, null]}, "seebeck_coefficient_with_scattering_by_density_of_states_microvolt_per_K": {"300 K": [-270, -102, -17, null], "600 K": [-359, -172, -38, null], "900 K": [-350, -218, -61, null]}, "conductivity_over_relaxation_time_1e18_per_ohm_m_s": {"300 K": [0.1, 0.96, 7.7, null], "600 K": [0.092, 0.89, 7.4, null], "900 K": [0.18, 0.83, 7.1, null]}, "undoped_seebeck_coefficient_microvolt_per_K": {"600 K": -316, "900 K": -236}, "undoped_seebeck_coefficient_with_scattering_by_density_of_states_microvolt_per_K": {"600 K": -550, "900 K": -373}, "undoped_conductivity_over_relaxation_time_1e18_per_ohm_m_s": {"600 K": 0.009, "900 K": 0.13}, "undoped_carriers_of_each_sign_per_cm3": {"600 K": 7.8e+16, "900 K": 1.3e+18}, "fermi_level_above_the_conduction_band_bottom_eV": {"300 K": [-0.03, 0.05, 0.25, null], "600 K": [-0.12, 0.01, 0.24, null], "900 K": [-0.18, -0.05, 0.22, null]}, "conductivity_mass_in_electron_masses": {"300 K": [0.28, 0.29, 0.37, null], "600 K": [0.31, 0.32, 0.38, null], "900 K": [0.34, 0.34, 0.4, null]}, "seebeck_mass_in_electron_masses": {"300 K": [0.27, 0.27, 0.3, null], "600 K": [0.28, 0.28, 0.31, null], "900 K": [0.29, 0.29, 0.31, null]}, "highest_power_factor_over_relaxation_time_1e10_W_per_m_K2_s": {"300 K": 2.0, "600 K": 5.5, "900 K": 9.8}, "doping_at_that_power_factor_per_cm3": {"300 K": 1e+19, "600 K": 4e+19, "900 K": 7e+19}, "seebeck_coefficient_at_that_power_factor_microvolt_per_K": {"300 K": -130, "600 K": -137, "900 K": -137}, "gap_of_these_bands_eV": 0.64}, "structure": {"cell": {"a": 11.613}, "sites": [["Cs", "8c", 0.25, 0.25, 0.25], ["Sn", "4a", 0, 0, 0], ["I", "24e", 0.2474, 0, 0]], "relaxed_in": "r²SCAN+rVV10", "starting_structure": "a measured one from the Crystallography Open Database"}, "ground_state": {"method": "r²SCAN+rVV10", "program": "dft", "energy_above_hull_meV_per_atom": 0, "magnetic_order": "none"}, "notes_on_the_results": {"notes": ["The bands are r²SCAN's, corrected by a fit to HSE06's own levels at 32 k-points. Near the edges the fit misses a point that is left out of it by about 4 meV, on average.", "The bands have a gap of 0.64 eV, against a gap of 0.21 eV in r²SCAN with spin–orbit coupling. HSE06 was made self-consistent on a thin k-mesh, which can widen a narrow gap by about 0.05 eV.", "Within 0.3 eV of their bottom, the conduction bands have minima at Γ (one valley).", "The undoped crystal's own electrons and holes change the coefficient by 10 μV/K or more up to 10¹⁸ per cm³ at 900 K, and the second set's often at heavier doping and lower temperature too. Those values hang on the gap, and on giving electrons and holes the same relaxation time.", "The undoped values hang on the gap, and the coefficient above all on the assumption that electrons and holes have the same relaxation time. At 600 K they hold only for a perfect crystal, since a real one's defects can outnumber so few carriers. At 300 K the gap is too wide for the sums to give them.", "A null Seebeck coefficient at one doping is where the Fermi level would lie over 0.5 eV beyond the gap, which wasn't calculated.", "The remaining notes are on the crystal's structure and ground state.", "In r²SCAN+rVV10, a gap as narrow as this crystal's is often half the real one, or less."]}, "run_times": {"this_property": ["r²SCAN single point, 2 runs (9 atoms): 6 s (3×3×3 k-mesh) and 17 s (5×5×5 k-mesh) on 4 vCPUs (Intel Xeon).", "r²SCAN single point with band energies, 2 runs (9 atoms, 4×4×4 k-mesh): 7 s (bands at 2 k-points) and 14 s (bands at 32 k-points) on 4 vCPUs (Intel Xeon).", "r²SCAN+SOC single point with band energies, 3 runs (9 atoms, 4×4×4 k-mesh): from 6 s (bands at 10 k-points) to 21 s (bands at 38 k-points) on 16 vCPUs, summing to 38 s.", "r²SCAN+SOC single point with band energies, 2 runs (9 atoms, 4×4×4 k-mesh, bands at 3 k-points): 17 to 20 s each on 4 vCPUs (Intel Xeon).", "Gaussian-process model of a hybrid's correction to the bands, 3 runs: 1 s each on 4 vCPUs (AMD EPYC), summing to 3 s.", "HSE06+SOC single point with band energies, 2 runs (9 atoms, 2×2×2 k-mesh, light settings): 53 s (bands at 11 k-points) and 1.7 min (bands at 18 k-points) on 16 vCPUs.", "BoltzTraP2, band interpolation and Boltzmann transport (9 atoms, 9 bands, 34 irreducible k-points): 3 s on 4 vCPUs (AMD EPYC).", "BoltzTraP2, band interpolation and search for valleys (9 atoms, 9 bands, 34 irreducible k-points): 2 s on 4 vCPUs (AMD EPYC).", "Together these used 58 vCPU-minutes."]}}